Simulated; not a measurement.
{"formula": "Al2O3", "space_group": "R-3c", "property": "self-trapping of a carrier as a small polaron", "of": {"carrier": "electron"}, "method": {"name": "r²SCAN supercell at one k-point, searched from several distortions in PBEsol, with the carrier's self-interaction avoided by taking its energy from an orbital of the distorted, neutral cell and its forces from a run with a twentieth of it, and corrected for the cell's size", "program": "VASP 6.6.1, with our DFT code for the permittivities, and pydefect 0.10.1 for the correction", "known_error": "In 34 cases in oxides and halides, of which only three were free holes, it agreed with measurement on whether a carrier traps itself."}, "notes": ["A starting distortion around a single atom was calculated for Al, and for no other element.", "The remaining notes are on the crystal's structure and ground state.", "The gap in r²SCAN is typically 20 to 30% too narrow, by our tests."], "values": {"trapping_energy_eV": 0.0}, "structure": {"cell": {"a": 4.759, "c": 12.995}, "sites": [["Al", "12c", 0, 0, 0.1481], ["O", "18e", 0.3064, 0, 0.25]], "relaxed_in": "r²SCAN", "starting_structure": "a measured one from the Crystallography Open Database"}, "ground_state": {"method": "r²SCAN", "program": "our DFT code", "energy_above_hull_meV_per_atom": 0, "magnetic_order": "none"}, "notes_on_the_results": {"notes": ["The supercell has 80 atoms, and its images lie 9.5 Å apart. In that cell, at one mean-value k-point, away from Γ, VASP relaxed two starting distortions with PBEsol, in which none bound the electron, and then the likeliest that hadn't stayed localised with r²SCAN. In r²SCAN, at that k-point, the undistorted cell's lowest empty orbital is 61% on O and 39% on Al, counting only what lies within spheres about the atoms, which would miss much of it if it is s-like.", "No self-trapped electron was found. Held on a single Al (one with 6 O neighbours), it costs 1.15 eV more than a free electron at the conduction-band bottom, and is on the verge of spreading out. So the trapping energy is given as 0. A large polaron, wider than the cell, isn't ruled out."]}, "run_times": {"this_property": ["Our DFT code, r²SCAN single point (10 atoms, 100 k-points): 6 s on 4 vCPUs (Intel Xeon).", "Our DFT code, r²SCAN DFPT Γ-point phonons, permittivity and Born charges with their ground state (10 atoms, 100 k-points, 100-point k-mesh for the density and further k-points of its own for the field's response): 9 s on 16 vCPUs (AMD EPYC).", "pydefect, finite-size charge corrections, 2 runs: 3 to 4 s each on 4 vCPUs (AMD EPYC)."]}}